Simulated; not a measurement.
{"material": "amorphous SiO₂/largely crystalline HfO₂ with an oxide layer of 50% Dy and 50% V", "family": "dipole layers between amorphous silica and largely crystalline hafnia", "design": {"dopant": "Dy", "codopant": "V", "share": 50}, "added_cations_1e14_per_cm2": {"Dy": 3.63, "V": 3.63}, "method": "Learned potentials made this structure. NEP89 quenched the two films, and PET-MAD relaxed them, and then, with every mass set to 25 u, melted the middle of the stack at 5000 K, held it at 3200 K for 4.5 ps, cooled it to 1400 K in 9 ps and then to 100 K, and relaxed it. r²SCAN in our DFT code at 500 eV (PAW, Γ point, dipole correction) then relaxed it for up to 12 steps, towards 0.12 eV/Å. Atoms tagged 0 stayed where the potentials put them, and those tagged 2 moved as one body. The undoped stacks' and crystalline oxides' values were calculated beforehand in our DFT code, with the same PAW files. A threshold shift is the vacuum step of a blank, which is the same stack with a layer of HfO₂, less this stack's. The learned potential is poor for open 4f shells, so it melted Y in place of Dy, and only the DFT relaxation tells the two apart. There Dy is trivalent, with its 4f electrons held in the core, so their levels are left out of the gap.", "check_against_measurements": "This method missed its check: for six elements, differences between mean shifts were 0.32 V off, where 0.25 was allowed and predicting no change gives 0.44. That supports a large change's direction, and not its size. The other quantities are unchecked. Measured with Dy alone, in other stacks: about −0.25 V from a 1 nm cap, of which an unknown share reached the interface (Van Elshocht et al., Journal of Vacuum Science and Technology B 27, 209, 2009). No measured shift was compared for V.", "limits": "There is no silicon channel, gate metal or fixed charge, and the layer was put at the interface by hand. The potentials have no explicit long-range electrostatics. PET-MAD's energies favour large dipoles more than r²SCAN's do, so it probably exaggerates differences between layers. The slab's free faces can set its gap. The melt's height is fixed by an assumed volume for each oxide, which the added thickness mostly repeats.", "note": "This is one small glass. Its step scatters from glass to glass by 0.6 to 1.2 V, depending on the layer, so only the mean of many is a prediction. A state's shares are as our DFT code divides it among the atoms, and another division would give other shares.", "caution": "Some of these results are doubtful; see the notes after them.", "zero_of_the_shifts": "The blank only adds HfO₂ to HfO₂, which should shift nothing, yet its vacuum step lies 0.26 ± 0.05 V from that of the stack with no layer, for an unknown cause. So the zero of these shifts is unsure by about that much, and those from the blank were mostly more negative than the measured ones.", "threshold_shift_of_all_cells_V": {"mean": -0.297, "standard_error": 0.083, "cells": 126, "mean_from_the_stack_with_no_layer": -0.037}, "r2SCAN": {"vacuum_step_hafnia_less_silica_eV": -2.645, "slab_gap_eV": 1.579, "highest_filled_state_shares": {"O": 0.96, "Si": 0.02, "Hf": 0.0, "Dy": 0.01, "V": 0.01}, "lowest_empty_state_shares": {"O": 0.27, "Si": 0.01, "Hf": 0.03, "Dy": 0.0, "V": 0.7}, "threshold_shift_V": 1.5, "largest_force_left_eV_per_angstrom": 0.088, "dopants": {"Dy": {"effective_coordination_number": 5.39, "oxygen_bond_angstrom": 2.289, "share_of_its_oxygens_on_Si": 0.41, "share_of_its_oxygens_on_Hf": 0.64}, "V": {"effective_coordination_number": 3.97, "oxygen_bond_angstrom": 1.734, "share_of_its_oxygens_on_Si": 0.24, "share_of_its_oxygens_on_Hf": 0.41}}, "Si_O_Si_bridges": 41, "oxygens_on_one_Si": 14, "O_O_bonds": 0}, "structure_from_the_learned_potentials": {"cell_angstrom": [10.5, 10.5, 29.0], "elements": "O O O O O O O O O Si O O Si Si O Si Si Si O O O O O O O Si O O O O O Si O O O O O O O O O O Si Si Si O Si O O O Si O O O Si Si O O Si Si Si O Si O Si Si O O Si O Si Si O Hf O O Hf Hf Hf O O Hf Hf O O O O Hf O O O O Hf Hf Hf Hf Hf O O O O Hf Hf O O O Hf O Hf O O O Hf Hf O O Hf O O Hf O Hf O O O Hf Hf O O O O O O Hf O O O O O O O O O O O Dy O V O O V O O O V O O Dy O O Dy O O O Dy O V O", "tags": "011011101101010001010010001001110010000111001101111111010001000001001111211122121221111211221111112221122222122211212222221212211111221222121111111111111111111111111111", "positions_angstrom": [[2.528, 2.356, 7.558], [2.794, 8.058, 10.604], [9.14, 9.917, 10.723], [9.384, 2.866, 5.286], [2.574, 2.088, 12.012], [0.575, 3.731, 11.621], [7.077, 3.548, 16.818], [5.701, 1.542, 7.944], [4.772, 1.883, 10.4], [1.623, 7.369, 9.741], [9.777, 0.232, 5.555], [1.612, 5.836, 10.31], [1.121, 2.605, 8.332], [9.632, 10.325, 12.227], [4.651, 5.591, 5.016], [5.046, 5.304, 8.17], [5.757, 1.38, 6.331], [9.257, 8.889, 9.466], [10.267, 6.33, 7.371], [8.279, 0.156, 13.131], [6.161, 8.542, 7.673], [0.676, 4.146, 8.176], [7.241, 2.772, 10.02], [8.3, 8.687, 6.004], [2.06, 7.514, 8.156], [2.782, 2.344, 5.94], [3.533, 10.304, 11.332], [6.246, 7.569, 5.23], [6.214, 5.723, 7.138], [6.761, 5.371, 10.783], [0.116, 8.019, 9.79], [1.261, 5.203, 11.787], [2.756, 3.814, 5.252], [6.211, 10.37, 5.856], [4.888, 1.32, 12.967], [10.495, 1.789, 7.491], [9.468, 9.701, 8.01], [2.093, 6.323, 5.847], [4.251, 1.66, 5.718], [5.426, 8.843, 10.244], [1.196, 1.981, 9.801], [7.857, 7.985, 9.46], [6.706, 8.83, 6.176], [8.045, 3.649, 5.872], [4.107, 8.8, 11.206], [4.913, 3.458, 14.542], [3.29, 5.213, 5.834], [7.107, 9.241, 15.183], [0.026, 1.189, 12.069], [5.203, 6.61, 9.145], [3.946, 1.304, 11.642], [5.27, 3.959, 8.977], [6.695, 1.452, 14.822], [0.254, 6.215, 12.495], [1.117, 7.121, 6.885], [5.114, 1.823, 14.47], [1.428, 1.684, 5.291], [7.371, 4.934, 5.044], [9.78, 4.975, 8.137], [1.066, 2.217, 11.396], [6.162, 5.963, 5.533], [6.855, 2.518, 5.895], [9.676, 9.382, 6.439], [8.59, 4.231, 7.312], [10.389, 1.69, 5.859], [6.214, 7.928, 9.162], [3.717, 4.89, 7.364], [0.492, 8.458, 6.194], [7.77, 0.155, 14.656], [9.184, 4.977, 9.669], [5.788, 2.484, 9.3], [10.162, 5.168, 15.868], [3.554, 9.228, 23.984], [3.516, 4.842, 18.445], [8.785, 8.764, 17.737], [8.13, 6.147, 18.075], [1.805, 2.827, 23.554], [1.805, 8.076, 23.552], [8.813, 2.382, 16.774], [7.057, 6.787, 23.92], [4.794, 3.308, 18.794], [3.554, 5.412, 22.454], [5.305, 8.076, 23.552], [0.109, 4.978, 17.441], [6.468, 6.441, 15.18], [2.952, 6.94, 14.699], [7.102, 5.708, 20.347], [0.058, 0.163, 22.453], [10.423, 5.489, 20.132], [0.041, 2.918, 20.331], [0.053, 3.978, 23.978], [5.304, 9.543, 22.164], [1.648, 1.604, 19.741], [5.306, 1.617, 19.802], [5.477, 7.227, 19.823], [8.872, 7.137, 19.751], [2.917, 4.614, 14.681], [0.18, 8.045, 19.714], [0.056, 6.788, 23.92], [3.556, 1.538, 23.926], [1.806, 4.292, 22.162], [7.67, 7.435, 16.563], [7.08, 9.795, 18.606], [8.807, 9.547, 22.16], [1.807, 1.565, 21.972], [8.808, 6.818, 21.966], [8.805, 2.825, 23.547], [0.056, 9.23, 23.978], [8.778, 1.847, 19.928], [7.052, 3.976, 23.973], [5.302, 1.564, 21.966], [7.056, 1.537, 23.917], [6.835, 4.4, 18.663], [2.111, 7.462, 20.009], [5.305, 6.815, 21.969], [2.301, 6.634, 18.212], [5.303, 2.826, 23.547], [8.804, 4.295, 22.159], [8.81, 1.567, 21.964], [0.054, 5.412, 22.452], [1.808, 6.814, 21.969], [7.055, 0.16, 22.451], [0.062, 0.41, 20.134], [3.555, 3.979, 23.98], [1.152, 8.175, 16.331], [7.054, 5.412, 22.452], [3.555, 0.161, 22.458], [6.989, 2.889, 20.025], [8.977, 0.63, 15.68], [2.249, 0.754, 17.89], [3.458, 5.756, 20.317], [1.376, 0.337, 15.499], [1.808, 9.54, 22.16], [8.806, 8.078, 23.548], [5.328, 5.793, 18.429], [3.555, 6.787, 23.924], [0.055, 1.537, 23.924], [5.302, 4.293, 22.158], [6.189, 8.144, 17.782], [7.056, 9.228, 23.977], [1.902, 3.604, 18.957], [2.343, 2.886, 15.713], [9.358, 6.558, 15.535], [3.458, 0.892, 20.33], [2.574, 4.939, 12.762], [7.098, 4.386, 14.555], [4.554, 8.282, 12.665], [7.895, 4.283, 10.828], [0.046, 1.96, 17.683], [7.237, 8.31, 20.088], [2.527, 1.257, 16.205], [7.988, 4.05, 12.571], [3.458, 5.371, 16.499], [8.891, 3.583, 18.664], [2.633, 7.305, 16.477], [3.812, 8.42, 16.608], [1.023, 5.26, 15.045], [0.032, 10.171, 17.33], [7.109, 0.412, 20.376], [10.43, 9.21, 13.05], [5.04, 8.091, 14.648], [5.513, 0.415, 18.297], [4.151, 0.95, 15.479], [9.248, 3.895, 15.421], [0.619, 7.508, 14.044], [3.832, 8.387, 19.954], [0.141, 4.171, 19.03], [8.325, 0.882, 18.183]]}, "structure_after_r2SCAN": {"cell_angstrom": [10.5, 10.5, 29.0], "elements": "O O O O O O O O O Si O O Si Si O Si Si Si O O O O O O O Si O O O O O Si O O O O O O O O O O Si Si Si O Si O O O Si O O O Si Si O O Si Si Si O Si O Si Si O O Si O Si Si O Hf O O Hf Hf Hf O O Hf Hf O O O O Hf O O O O Hf Hf Hf Hf Hf O O O O Hf Hf O O O Hf O Hf O O O Hf Hf O O Hf O O Hf O Hf O O O Hf Hf O O O O O O Hf O O O O O O O O O O O Dy O V O O V O O O V O O Dy O O Dy O O O Dy O V O", "tags": "011011101101010001010010001001110010000111001101111111010001000001001111211122121221111211221111112221122222122211212222221212211111221222121111111111111111111111111111", "positions_angstrom": [[2.528, 2.356, 7.558], [2.722, 8.116, 10.667], [9.122, 10.093, 10.56], [9.384, 2.866, 5.286], [2.626, 2.16, 12.045], [0.666, 3.833, 11.609], [7.398, 3.929, 16.344], [5.701, 1.542, 7.944], [4.687, 1.872, 10.297], [1.595, 7.434, 9.714], [9.777, 0.232, 5.555], [1.593, 5.878, 10.17], [1.121, 2.605, 8.332], [9.554, 10.554, 12.042], [4.651, 5.591, 5.016], [5.046, 5.304, 8.17], [5.757, 1.38, 6.331], [9.228, 8.927, 9.443], [10.267, 6.33, 7.371], [8.175, 0.493, 12.815], [6.161, 8.542, 7.673], [0.676, 4.146, 8.176], [7.224, 2.727, 10.015], [8.3, 8.687, 6.004], [2.06, 7.514, 8.156], [2.782, 2.344, 5.94], [3.512, 10.326, 11.444], [6.246, 7.569, 5.23], [6.214, 5.723, 7.138], [6.756, 5.296, 11.048], [0.092, 8.079, 9.804], [1.31, 5.317, 11.671], [2.756, 3.814, 5.252], [6.211, 10.37, 5.856], [5.032, 1.441, 12.826], [10.495, 1.789, 7.491], [9.468, 9.701, 8.01], [2.093, 6.323, 5.847], [4.251, 1.66, 5.718], [5.307, 8.965, 10.054], [1.272, 2.023, 9.807], [7.825, 8.031, 9.52], [6.706, 8.83, 6.176], [8.045, 3.649, 5.872], [4.109, 8.85, 11.135], [5.096, 3.708, 14.25], [3.29, 5.213, 5.834], [7.311, 9.576, 14.958], [0.049, 1.332, 12.001], [5.248, 6.591, 9.187], [3.962, 1.344, 11.606], [5.309, 3.976, 8.985], [6.828, 1.741, 14.665], [0.309, 6.337, 12.375], [1.117, 7.121, 6.885], [5.272, 2.075, 14.273], [1.428, 1.684, 5.291], [7.371, 4.934, 5.044], [9.78, 4.975, 8.137], [1.137, 2.323, 11.382], [6.162, 5.963, 5.533], [6.855, 2.518, 5.895], [9.676, 9.382, 6.439], [8.59, 4.231, 7.312], [10.389, 1.69, 5.859], [6.196, 7.952, 9.152], [3.717, 4.89, 7.364], [0.492, 8.458, 6.194], [7.905, 0.498, 14.388], [9.141, 4.992, 9.655], [5.775, 2.479, 9.276], [10.402, 5.543, 15.45], [3.797, 9.72, 23.484], [3.791, 5.258, 17.925], [8.991, 9.071, 17.42], [8.388, 6.527, 17.622], [2.048, 3.32, 23.054], [2.049, 8.569, 23.051], [9.175, 2.729, 16.304], [7.3, 7.28, 23.42], [5.018, 3.694, 18.238], [3.797, 5.905, 21.953], [5.548, 8.568, 23.052], [0.274, 5.391, 17.048], [6.694, 6.758, 14.841], [3.043, 7.563, 14.331], [7.338, 6.16, 19.852], [0.302, 0.655, 21.953], [10.686, 6.002, 19.669], [0.261, 3.374, 19.883], [0.296, 4.47, 23.477], [5.547, 10.035, 21.664], [1.872, 2.059, 19.27], [5.532, 2.059, 19.29], [5.722, 7.64, 19.3], [9.118, 7.642, 19.206], [3.151, 4.806, 14.387], [0.478, 8.581, 19.102], [0.299, 7.281, 23.42], [3.8, 2.03, 23.426], [2.049, 4.784, 21.662], [7.918, 7.792, 16.099], [7.282, 10.21, 18.126], [9.05, 10.039, 21.66], [2.05, 2.058, 21.472], [9.052, 7.31, 21.466], [9.048, 3.318, 23.047], [0.299, 9.722, 23.478], [9.0, 2.275, 19.445], [7.295, 4.469, 23.473], [5.545, 2.056, 21.466], [7.299, 2.029, 23.417], [7.115, 4.818, 18.166], [2.356, 7.859, 19.48], [5.548, 7.307, 21.468], [2.45, 6.908, 17.734], [5.546, 3.319, 23.047], [9.048, 4.787, 21.659], [9.054, 2.059, 21.464], [0.298, 5.904, 21.952], [2.051, 7.306, 21.468], [7.298, 0.652, 21.951], [0.288, 0.858, 19.669], [3.798, 4.472, 23.479], [1.228, 8.584, 16.022], [7.297, 5.904, 21.952], [3.798, 0.654, 21.957], [7.219, 3.328, 19.525], [9.205, 0.974, 15.261], [2.452, 0.976, 17.571], [3.736, 6.174, 19.81], [1.539, 0.626, 15.168], [2.051, 10.033, 21.66], [9.05, 8.571, 23.048], [5.593, 6.175, 17.931], [3.798, 7.279, 23.424], [0.299, 2.03, 23.423], [5.546, 4.785, 21.657], [6.397, 8.52, 17.341], [7.299, 9.72, 23.477], [2.143, 4.047, 18.505], [2.482, 3.223, 15.416], [9.58, 6.913, 15.115], [3.702, 1.361, 19.852], [2.716, 5.165, 12.522], [7.264, 4.673, 14.187], [4.796, 8.29, 12.471], [7.909, 4.226, 10.797], [0.383, 2.319, 17.237], [7.454, 8.758, 19.63], [2.626, 1.562, 15.916], [8.285, 3.865, 12.435], [3.828, 5.832, 15.971], [9.17, 3.954, 18.192], [2.729, 7.74, 16.06], [3.907, 8.834, 16.351], [1.357, 5.711, 14.832], [0.26, 10.42, 17.157], [7.331, 0.858, 19.876], [10.223, 9.416, 12.928], [5.21, 8.378, 14.47], [5.757, 0.862, 17.786], [4.271, 1.274, 15.29], [9.566, 4.248, 14.966], [0.804, 7.85, 13.693], [4.051, 8.791, 19.419], [0.399, 4.635, 18.613], [8.644, 1.223, 17.733]]}, "notes_on_the_results": {"known_limit": "Where our DFT code holds a lanthanide's 4f shell in the core, it uses pslibrary's PAW files with an added f projector. That projector was set by agreement with VASP, so a repeat in VASP isn't wholly independent. "}, "run_times": ["melt and quench of 2 cells with the learned potential PET-MAD, 64 runs (168 atoms): 2,543 to 5,725 s each on 4 vCPUs (AMD EPYC, Intel Xeon).", "r²SCAN relaxation in our DFT code, 128 runs (168 atoms): 115 to 1,198 s each on 16 vCPUs (AMD EPYC, Intel Xeon).", "HSE06 single point in our DFT code, 4 runs (168 atoms): 693 to 1,513 s each on 16 vCPUs (AMD EPYC, Intel Xeon)."]}